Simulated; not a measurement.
{"formula": "Ba3Au4Al4", "space_group": "Cmcm", "property": "Mössbauer parameters", "of": {"nucleus": "197Au"}, "method": {"name": "r²SCAN", "program": "dft", "known_error": "Those of linear gold(I) were 11 to 38% too small, and those of square-planar gold(III) up to 1.9 mm/s off, most of all where the measured one is near zero."}, "notes": ["Spin–orbit coupling is left out, which can move the gradients at and beside Au. In our tests it moved some heavy elements' by next to nothing, and Bi's in Bi₂Se₃ by over half.", "The line was fitted to shifts from −1.47 to +2.45 mm/s, so one outside that range may be further off."], "values": {"sites": {"Au1": {"isomer_shift_mm_per_s": null, "quadrupole_splitting_mm_per_s": -2.59, "Vzz_1e21_V_per_m2": -22.5, "asymmetry": 0.73, "Vzz_axis": "at 26° to its shortest bond (to Al)"}, "Au2": {"isomer_shift_mm_per_s": null, "quadrupole_splitting_mm_per_s": -2.5, "Vzz_1e21_V_per_m2": -23.3, "asymmetry": 0.27, "Vzz_axis": "towards a neighbouring Al"}}}, "structure": {"cell": {"a": 10.886, "b": 8.33, "c": 12.367}, "sites": [["Ba", "4c", 0, 0.0202, 0.25], ["Ba", "8e", 0.2166, 0, 0], ["Au", "8f", 0, 0.326, 0.0737], ["Au", "8g", 0.1921, 0.6938, 0.25], ["Al", "8f", 0, 0.3638, 0.6293], ["Al", "8g", 0.1341, 0.3905, 0.25]], "relaxed_in": "r²SCAN", "starting_structure": "a guess, made by putting other elements into another crystal's structure, and relaxing or resizing it with learned potentials"}, "ground_state": {"method": "r²SCAN", "program": "dft", "energy_above_hull_meV_per_atom": 8, "magnetic_order": "none"}, "notes_on_the_results": {"notes": ["The parameters are for atoms at rest. Velocities are for the γ ray of 77.3 keV. The splitting has the sign of eQVzz, for the ground level's tabulated quadrupole moment Q of +547 mb (Stone, IAEA, INDC(NDS)-0833, 2021). A site's number counts its element's sites in the structure's order.", "At Au1 the isomer shift comes out as +5.54 mm/s.", "At Au2 the isomer shift comes out as +5.43 mm/s.", "By Löwdin's projections in the DFT code, Au1's d orbitals hold 9.60 electrons, and dxy + dx²−y² − (dxz + dyz)/2 − dz² is +0.07, with z along the axis of Vzz; Au2's d orbitals hold 9.59 electrons, and dxy + dx²−y² − (dxz + dyz)/2 − dz² is +0.08, with z along the axis of Vzz. These counts move charge from anions to cations, so they compare only between sites with like neighbours, and to about 0.03 electron. A positive imbalance makes Vzz more positive, but uneven p orbitals, which aren't counted, often outweigh it.", "The isomer shift is against a source in Pt, from the density at the nucleus by a straight line that is fitted to the measured shifts of 12 sites. It misses those by nearly a fifth of their range, so the shift isn't given as a value."]}, "run_times": {"this_property": ["r²SCAN single point with electric field gradients (22 atoms, 400 k-points): 3.9 min on 4 vCPUs (Intel Xeon).", "r²SCAN single point with electric field gradients on a coarser k-mesh as a check (22 atoms, 180 k-points): 3.5 min on 4 vCPUs (Intel Xeon).", "r²SCAN single point (22 atoms, 180 k-points): 53 s on 16 vCPUs (Intel Xeon).", "Together these used 44 vCPU-minutes."]}}